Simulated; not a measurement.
{"formula": "LiPdCl4", "space_group": "P2_1/c", "property": "refractive index and optical absorption", "method": {"name": "r²SCAN+rVV10 by independent particles, moved to HSE06's gap, without excitons, local fields, phonons or spin–orbit coupling", "program": "dft", "known_error": "We have no test on magnets, and in our tests on 54 other crystals with direct gaps over 1.2 eV, it missed the refractive index measured below the gap by 3% on average."}, "notes": ["The onsets share the error of HSE06's gap. In our one test on a magnet of a 4d or 5d metal HSE06's gap was about 2 eV wider than the measured one, and in 44 magnetic insulators of 3d metals it missed by 0.7 eV on average.", "The remaining notes are on the crystal's structure and ground state.", "Without a U, the gap in r²SCAN+rVV10 of a compound with moments on an open d shell can be several times too narrow.", "r²SCAN+rVV10 can choose the wrong magnetic order, or give one to a crystal that really has none."], "caution": "Some of these results are doubtful; see the notes after them.", "values": {"refractive_index_at_long_wavelengths": 2.27, "electronic_permittivity": 5.16, "refractive_index_at_589_nm": 3.24, "refractive_index_at_589_nm_by_polarisation": {"along c": 2.5, "perpendicular to the bc plane": 2.66, "along b": 4.56}, "birefringence_at_long_wavelengths": 0.22, "birefringence_at_589_nm": 2.067, "abbe_number": null, "onset_of_direct_absorption_at_1_per_μm_eV": 2.02, "onset_above_band_gap_eV": 0.05, "onset_of_direct_absorption_at_10_per_μm_eV": 2.1, "direct_absorption_at_589_nm_per_μm": 12, "efficiency_of_an_ideal_solar_cell_0.5_μm_thick_by_direct_absorption_percent": 21.5}, "structure": {"cell": {"a": 6.123, "b": 3.618, "c": 11.536, "beta": 101.62}, "sites": [["Li", "2a", 0, 0, 0], ["Pd", "2d", 0.5, 0, 0.5], ["Cl", "4e", 0.1438, 0.0017, 0.3822], ["Cl", "4e", 0.3866, 0.5414, 0.6213]], "relaxed_in": "r²SCAN+rVV10", "starting_structure": "a calculated one from the Alexandria database"}, "ground_state": {"method": "r²SCAN+rVV10", "program": "dft", "energy_above_hull_meV_per_atom": 20, "magnetic_order": "antiferromagnetic"}, "notes_on_the_results": {"notes": ["Every transition is moved up by 1.08 eV, which makes the least direct gap 2.00 eV, as in HSE06. The band gap in HSE06 is 1.97 eV, and without phonons nothing is absorbed between the two.", "The transition across r²SCAN+rVV10's least direct gap is forbidden or nearly so: its Kane energy 2|p|²/m is under 0.01 eV. The first transition at that point whose mean Kane energy is 1 eV or more lies 2.73 eV higher. But absorption is strong just above that gap, so the transition across the least direct gap doesn't describe the edge.", "The polarisations' onsets lie close together: their spread, from where one reaches 1 per μm to where all do, is 0.04 eV.", "Up to 9 eV, the mean ε₂, smoothed by 0.1 eV, has peaks of 3.6 at 2.2 eV, 5.3 at 3.8 eV and 5.6 at 5.0 eV.", "Light of 589 nm lies above the direct gap, so the index there is the real part of a complex one, which we haven't tested and which can change fast with the wavelength. The mean index doesn't rise from 656 nm to 486, where it is 2.63 and 2.49, so it has no Abbe number.", "The mean indices, the absorption, its onsets and the efficiency are from n and k averaged over the three principal polarisations, whose permittivities are the eigenvalues of the complex tensor. The electronic permittivity is the mean of those eigenvalues in the static limit, and so needn't be the mean index squared. At 589 nm the three polarisations have indices of 2.50, 2.66 and 4.56, and coefficients 4πk/λ of 4.0, 2.4 and 29 per μm. Where the polarisations differ much, a real film or powder can be far from their mean, depending on its grains' size and orientation.", "Sunlight (AM1.5G) offers 15.2 mA/cm² above the band gap of 1.97 eV, of which a film 500 nm thick on a mirror, with no reflection at its front, absorbs 14.0. With only the radiative loss of a perfect absorber with that gap, a film's efficiency would be 21.5%. That is as uncertain as the absorption near the edge.", "The shift exceeds the gap that it corrects, so the strength of the absorption near the edge is uncertain. Where that absorption is strong, the index is uncertain too, even at long wavelengths. In a magnet one shift for all transitions is crude, and those within an ion's own shell, which colour many such crystals, are missing. Its magnetic order, with its orbitals, has less symmetry than the given structure, and so adds to any difference between polarisations. Domains, or warmth, would average that part out. Local fields would lower the index and the absorption most for light polarised perpendicular to its layers. In our tests on four layered semiconductors, that index less the one within the layers was 0.2 to 0.6 too high, so a large birefringence may be half the real one, and a small one many times too small or of the wrong sign."]}, "run_times": {"this_property": ["HSE06 single point with band energies (48 atoms, 6 k-points, bands at 11 k-points, spin-polarised): 5.1 min on 32 vCPUs (Intel Xeon).", "r²SCAN+rVV10 single point with independent-particle optics (48 atoms, 48 k-points, 425 bands, k·p interpolation between the k-points, spin-polarised): 8.6 min on 16 vCPUs (Intel Xeon).", "r²SCAN+rVV10 single point with independent-particle optics (48 atoms, 48 k-points, 1 k-point for the optics, 107 empty bands, spin-polarised): 2.7 min on 16 vCPUs (Intel Xeon).", "Together these used 5.7 vCPU-hours."]}}